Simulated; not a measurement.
{"formula": "Ba2RuH6", "space_group": "Fm-3m", "property": "elastic stiffness", "method": {"name": "r²SCAN, from the stresses under strains of about 1% with the atoms relaxed, at 0 K", "program": "dft", "known_error": "In our tests of r²SCAN on semiconductors and insulators without moments, the bulk modulus was typically 6% from the measured one (167 crystals), and the shear modulus 4%, mostly too high (57)."}, "notes": ["The constants are the independent ones, in Voigt's notation.", "The first three moduli are a polycrystal's, as Hill's means of Reuss's and Voigt's bounds, and they give the sound speeds and the Debye temperature. The hydrostatic bulk modulus is a single crystal's, in the limit of zero pressure. The minimum conductivity is Cahill's estimate of what vibrations alone would carry in the same solid fully disordered, at high temperature, and isn't the crystal's.", "An elastically stable crystal can still have unstable vibrations.", "The remaining notes are on the crystal's structure and ground state.", "The gap in r²SCAN is typically 20 to 30% too narrow, by our tests."], "structure": {"cell": {"a": 8.031}, "sites": [["Ba", "8c", 0.25, 0.25, 0.25], ["Ru", "4a", 0, 0, 0], ["H", "24e", 0.2151, 0, 0]], "relaxed_in": "r²SCAN", "starting_structure": "a calculated one from the Materials Project"}, "values": {"bulk_modulus_GPa": 44.5, "shear_modulus_GPa": 22.6, "young_modulus_GPa": 57.9, "poisson_ratio": 0.28, "elastically_stable": true, "elastic_constants_GPa": {"C11": 84.6, "C12": 24.5, "C44": 18.6}, "density_g_per_cm3": 4.89, "hydrostatic_bulk_modulus_GPa": 44.5, "bulk_modulus_bounds_GPa": [44.5, 44.5], "shear_modulus_bounds_GPa": [22.0, 23.2], "universal_anisotropy_index": 0.28, "bulk_over_shear_modulus": 1.97, "young_moduli_along_x_y_z_GPa": [73.6, 73.6, 73.6], "linear_compressibilities_along_x_y_z_per_TPa": [7.49, 7.49, 7.49], "longitudinal_sound_speed_km_per_s": 3.9, "transverse_sound_speed_km_per_s": 2.15, "mean_sound_speed_km_per_s": 2.39, "debye_temperature_K": 293, "minimum_lattice_thermal_conductivity_W_per_m_K": 0.77}, "ground_state": {"method": "r²SCAN", "program": "dft", "energy_above_hull_meV_per_atom": 0, "magnetic_order": "none"}, "run_times": {"this_property": ["r²SCAN relaxation in a fixed cell for the elastic constants, 3 runs (9 atoms, 5×5×5 k-mesh): from 6 s (1 step) to 13 s (4 steps) on 4 vCPUs (AMD EPYC), summing to 31 s."]}}